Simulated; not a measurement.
{"material": "amorphous Co₆₅B₂₀Si₁₅", "nominal_atomic_percent": {"B": 20.0, "Co": 65.0, "Si": 15.0}, "how_its_cells_were_made": "The learned potential PET-OMat-S 1.0 cooled 4 melts of about 100 atoms (starting temperature 2500 to 3000 K) at 70 to 82 K/ps, with its pressure corrected to DFT's, to 45% of their starting temperature, and then to 300 K in a few ps. VASP, in r²SCAN at one k-point, with collinear spin from a ferromagnetic start, then relaxed each glass's atoms and volume at 0 K. So fast a quench leaves more disorder than a real glass has, and the composition may really crystallise or unmix.", "cell": "Number 1 of 4. One cell's values scatter about the glass's.", "atoms_in_the_cell": {"B": 20, "Co": 64, "Si": 15}, "structure": {"method": "A learned potential's quench, relaxed in r²SCAN by VASP.", "cubic_cell_side_angstrom": 9.872, "positions_angstrom": {"B": [[4.64, 2.64, 5.63], [6.13, 0.63, 3.95], [5.9, 6.78, 4.67], [0.04, 7.73, 1.18], [0.9, 6.82, 2.57], [3.17, 0.14, 6.65], [5.44, 4.04, 3.12], [4.41, 8.95, 5.85], [7.11, 3.35, 2.77], [7.5, 6.2, 0.37], [3.07, 5.12, 4.74], [7.65, 4.23, 7.31], [0.75, 9.72, 5.27], [7.29, 4.05, 5.61], [7.84, 1.22, 4.77], [9.27, 9.02, 8.13], [6.39, 7.62, 2.95], [2.34, 0.5, 0.91], [0.06, 1.39, 6.08], [8.42, 4.75, 2.43]], "Co": [[4.02, 6.87, 5.44], [0.75, 3.09, 6.99], [2.4, 2.62, 1.28], [6.31, 8.25, 6.05], [4.84, 9.42, 7.76], [0.49, 9.42, 9.84], [9.86, 8.2, 3.99], [6.05, 7.28, 1.06], [1.98, 1.53, 5.45], [8.21, 5.66, 8.51], [8.16, 6.93, 2.29], [0.72, 7.39, 8.5], [7.33, 9.46, 7.99], [8.33, 7.97, 9.75], [6.18, 2.18, 0.93], [2.85, 5.98, 8.8], [7.48, 3.26, 8.99], [8.73, 9.65, 6.06], [9.61, 5.82, 0.61], [8.14, 2.38, 6.47], [9.69, 0.84, 3.94], [9.58, 5.64, 3.76], [3.09, 3.65, 6.22], [2.0, 7.16, 0.87], [4.15, 1.14, 9.83], [4.96, 8.6, 3.92], [9.16, 5.03, 6.16], [5.0, 4.67, 5.04], [9.32, 1.27, 8.21], [1.26, 4.17, 4.75], [2.62, 0.75, 3.04], [4.99, 6.07, 3.03], [2.69, 9.18, 9.1], [6.3, 2.66, 4.48], [0.35, 3.98, 2.13], [1.92, 5.7, 6.63], [1.34, 8.98, 2.28], [3.59, 3.12, 3.8], [2.51, 8.87, 5.01], [4.25, 0.9, 4.81], [6.22, 9.64, 2.07], [1.75, 1.51, 8.94], [6.57, 5.82, 6.5], [3.94, 1.79, 7.41], [8.45, 7.42, 7.15], [5.67, 5.36, 9.11], [8.82, 9.3, 1.99], [3.87, 9.0, 1.45], [7.97, 0.74, 0.25], [4.34, 3.9, 1.44], [0.32, 1.38, 1.49], [1.21, 9.67, 7.2], [2.6, 3.62, 8.54], [7.73, 1.44, 2.75], [5.78, 3.49, 7.07], [6.62, 4.78, 1.47], [6.25, 0.75, 6.07], [7.52, 9.04, 3.99], [0.28, 3.21, 9.58], [1.72, 6.6, 4.47], [7.12, 5.18, 3.96], [4.33, 7.64, 9.26], [8.79, 3.27, 4.2], [2.49, 5.23, 2.68]], "Si": [[4.63, 1.43, 2.43], [2.93, 7.82, 7.25], [0.52, 5.07, 8.29], [6.25, 1.47, 8.31], [1.28, 2.46, 3.39], [8.11, 7.03, 4.97], [6.4, 7.39, 8.29], [0.58, 7.63, 6.15], [8.42, 2.97, 1.14], [4.87, 3.23, 9.18], [4.09, 6.1, 0.98], [3.11, 7.54, 3.04], [4.33, 5.37, 7.21], [5.89, 9.31, 9.82], [1.86, 4.76, 0.57]]}}, "density": {"method": "The volume that VASP's r²SCAN gave after the learned potential's quench.", "known_error": "Against 31 measured amorphous metals it was 3% high on average, and its root-mean-square error in a change was 9%.", "g_per_cm3": 7.61}}